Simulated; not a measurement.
{"formula": "PuOCl", "space_group": "P4/nmm", "property": "magnetic ordering temperature, exchange couplings and magnons", "method": {"name": "r²SCAN+U (U = 1 eV on Pu) fit to collinear orders' energies, with a classical Monte Carlo", "program": "The DFT code and UppASD 6.0.2", "known_error": "Our tests had too few crystals with such spins to give its error."}, "notes": ["The couplings are from the energies of collinear orders, with the relaxed crystal held. 16 runs were made, in cells of up to 24 atoms. The k-meshes have 48 to 150 points. The order's distortion, which is averaged out of the structure, is left out of these runs too. It lowers the calculated order, so the model can understate that order's stability and its ordering temperature.", "The Curie–Weiss temperature is much rougher than an ordering temperature, and can have the wrong sign where couplings compete.", "With the same couplings, quantum spins S would have mean-field and Curie–Weiss temperatures (S + 1)/S times as large as these classical ones.", "With a U the couplings and magnons may still be too strong. Classical spins order too low, which can hide that in the temperature.", "The remaining notes are on the crystal's structure and ground state.", "With spin–orbit coupling a gap in r²SCAN+U is usually too narrow, so it needn't be nearer the real one than the gap without.", "r²SCAN+U can choose the wrong magnetic order, or give one to a crystal that really has none."], "caution": "Some of these results are doubtful; see the notes after them.", "structure": {"origin_choice": 2, "cell": {"a": 4.018, "c": 6.877}, "sites": [["Pu", "2c", 0.25, 0.25, 0.1765], ["O", "2a", 0.75, 0.25, 0], ["Cl", "2c", 0.25, 0.25, 0.6306]], "relaxed_in": "r²SCAN+U (U = 1 eV on Pu)", "starting_structure": "a measured one from the Crystallography Open Database"}, "values": {"curie_temperature_K": null}, "ground_state": {"method": "r²SCAN+U", "program": "dft", "energy_above_hull_meV_per_atom": 0, "magnetic_order": "ferromagnetic"}, "notes_on_the_results": {"notes": ["Because of the f moments of Pu, none of the figures below is given as a value.", "They are fitted to E = −Σ J e·e over pairs of unit vectors, so a positive J favours parallel spins. There are 6 couplings, out to 6.9 Å, which take in those of longer bonds. Of the couplings, 2 are too small to tell from none, and taken as none. The fit misses the energies by 0.25 meV per spin, where those energies span 4.8 meV per spin. So large a misfit could hide weak couplings that matter, so the results are rough. The spins are Pu 5.0 μB, by the orders' net moments. Spin–orbit coupling is left out, and the functional describes the f moments of Pu badly, so what follows may be far from the truth.", "The chief couplings in meV, each with the first atom's number of such neighbours: Pu–Pu +0.45 (4 at 3.74 Å), +0.73 (4 at 4.02 Å), +0.35 (4 at 5.28 Å), +0.32 (4 at 5.68 Å).", "All of one atom's couplings add up to: Pu +7.39 meV.", "In the model this order is stable against every small turn, so no spiral, canting or other order lies lower.", "In a classical Monte Carlo (UppASD) it orders at 23 K, against 29 K in mean field. The Curie–Weiss temperature is +29 K.", "Magnons, by UppASD's linear spin-wave theory without anisotropy: their band is 3.7 meV wide, and the stiffness D of ħω = Dq² is 9.9 meV Å², the geometric mean of three principal values that run from 7.5 to 11. That is an exchange stiffness A of 0.36 pJ/m.", "The remaining notes are on the crystal's structure and ground state.", "The ground state's moments on plutonium are the spins alone, without the orbital moments that spin–orbit coupling brings. The real moments on plutonium, and their order, may be quite different, or they may vanish.", "An order of the f orbitals shifts atoms by up to 0.03 Å, which is averaged out in the structure that is given."]}, "run_times": {"this_property": ["r²SCAN+U single point, 13 runs (spin-polarised): from 56 s (6 atoms, 150 k-points) to 12 min (12 atoms, 5×5×5 k-mesh) on 4 vCPUs (AMD EPYC), summing to 45 min.", "r²SCAN+U single point, 3 runs (24 atoms, 48 k-points, spin-polarised): 2.5 to 6.1 min each on 16 vCPUs (AMD EPYC), summing to 14 min.", "UppASD, classical Heisenberg Monte Carlo temperature scan with the model's ground state and spin waves (2 spins and 16 couplings per cell, supercells of some thousands of spins): 22 s on 16 vCPUs (AMD EPYC).", "Together these used 7.0 vCPU-hours."]}}